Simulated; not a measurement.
{"formula": "ScRuRhGa", "space_group": "Pmmm", "property": "orbital make-up of the electronic states", "method": {"name": "r²SCAN, with Löwdin's projections of the states", "program": "our DFT code", "known_error": "In our tests on 61 crystals, our DFT code and VASP agreed within 0.05 eV on a centre and 1 point on a share nine times in ten, but another choice of orbitals often changes a share by 10 to 60% of itself, and typically moves a centre by 0.1 eV, or by 0.3 for an early metal's d and 0.7 for a metal's p."}, "notes": ["Our DFT code projects the states on free atoms' orbitals, made orthogonal by Löwdin's method, and our own script averages over energy, so counts and shares are approximate.", "A shell's centre is the mean energy of the middle 80% of its filled states, over all its element's atoms, and its marks are the means around their 10% and 90% points. Its count includes its share of the bonds, so a formally empty shell has one too.", "Energies are from the Fermi level, and states are counted down to −12 eV, or −17 for Sc 3d, Ga 4s and Ga 4p. A shell may have gaps between its marks, so its centre is a mean and needn't be a level. Weight in a distant band can pull a mark far out, and the centre too.", "Densities of states are of both spins, and are converged to about 5%, except beside narrow peaks and in dips. Those at the Fermi level are averaged over about 0.1 eV, so beside a steep edge they take in its tail.", "The rest of the states lies in shells that aren't named, such as most elements' outer s, or in no orbital, as between the atoms. Most metals' empty p shells aren't projected on, so their neighbours' counts and shares take in part of that weight.", "The d shell of Sc is wide enough to take in part of the neighbours' states, so its weight in the filled states and at the Fermi level can be too high."], "structure": {"cell": {"a": 3.188, "b": 4.273, "c": 4.326}, "sites": [["Sc", "1a", 0, 0, 0], ["Ru", "1d", 0.5, 0, 0.5], ["Rh", "1f", 0.5, 0.5, 0], ["Ga", "1g", 0, 0.5, 0.5]], "relaxed_in": "r²SCAN", "starting_structure": "a calculated one from the Alexandria database"}, "values": {"filled_shells": {"Sc 3d": {"electrons_per_atom": 1.8, "centre_eV": -2.51, "lower_mark_eV": -4.7, "upper_mark_eV": -0.8}, "Ru 4d": {"electrons_per_atom": 7.5, "centre_eV": -1.86, "lower_mark_eV": -3.8, "upper_mark_eV": -0.6}, "Rh 4d": {"electrons_per_atom": 8.4, "centre_eV": -2.52, "lower_mark_eV": -4.0, "upper_mark_eV": -0.8}, "Ga 4s": {"electrons_per_atom": 1.1, "centre_eV": -7.13, "lower_mark_eV": -8.4, "upper_mark_eV": -3.9}, "Ga 4p": {"electrons_per_atom": 2.2, "centre_eV": -3.16, "lower_mark_eV": -5.5, "upper_mark_eV": -0.9}}, "states_at_the_fermi_level_per_eV_per_atom": 0.4, "mean_states_per_eV_per_atom_in_ranges_from_the_fermi_level": {"−1.5 to 0 eV": 1.07, "−0.3 to 0 eV": 0.5, "0 to 0.3 eV": 0.36, "0 to 1.5 eV": 0.23}, "shares_at_the_fermi_level_percent": {"Ru 4d": 31, "Rh 4d": 29, "Sc 3d": 13, "Ga 4p": 13, "Ga 4s": 2, "the rest": 12}, "states_at_the_fermi_level_per_eV_per_atom_of_its_element": {"Sc 3d": 0.22, "Ru 4d": 0.5, "Rh 4d": 0.47, "Ga 4s": 0.025, "Ga 4p": 0.2}}, "ground_state": {"method": "r²SCAN", "program": "our DFT code", "energy_above_hull_meV_per_atom": 0, "magnetic_order": "none"}, "notes_on_the_results": {"notes": ["Within 1.5 eV of the Fermi level the density of states, per eV and atom and averaged over about 0.1 eV, is highest (1.50) at −1.05 eV. Within 1.5 eV of the Fermi level it is lowest (0.097) at +1.05 eV."]}, "run_times": {"this_property": ["Our DFT code, r²SCAN single point with density of states (4 atoms, 704 k-points, 4,725-point k-mesh for the density of states): 31 s on 4 vCPUs (AMD EPYC)."]}}